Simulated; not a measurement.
{"formula": "Sr2RhAu", "space_group": "P2_1/m", "property": "Bader charges", "method": {"name": "r²SCAN, with Bader's analysis of the density", "program": "our DFT code", "known_error": "In our tests on over 100 crystals, our DFT code's and VASP's mean charges of an element differed by 0.01 e in the median, and by about 0.3 e at most, in perchlorates, where our DFT code's match a calculation with all the electrons."}, "notes": ["A Bader charge is not an oxidation state: in a salt it's usually smaller, and in an alloy it also counts how the atoms share the space.", "Our own script averages the atoms' charges, and gives any maximum of the density on a bond between two like atoms of a non-metal or metalloid to those atoms.", "Electrons between the atoms, as in an electride, count as an atom's unless the density has a maximum there.", "The values leave out spin–orbit coupling."], "structure": {"cell": {"a": 6.059, "b": 4.482, "c": 8.589, "beta": 109.96}, "sites": [["Sr", "2e", 0.201, 0.25, 0.4245], ["Sr", "2e", 0.7202, 0.25, 0.9346], ["Rh", "2e", 0.1539, 0.25, 0.7812], ["Au", "2e", 0.6401, 0.25, 0.2855]], "relaxed_in": "r²SCAN", "starting_structure": "a calculated one from the Alexandria database"}, "values": {"mean_charges_e": {"Sr": 1.3, "Rh": -1.36, "Au": -1.24}, "mean_basin_volumes_Å3": {"Sr": 20.7, "Rh": 33.8, "Au": 34.4}}, "ground_state": {"method": "r²SCAN", "program": "our DFT code", "energy_above_hull_meV_per_atom": 36, "magnetic_order": "none"}, "run_times": {"this_property": ["Our DFT code, r²SCAN single point with Bader charges (8 atoms, 384 k-points): 13 s on 16 vCPUs (AMD EPYC)."]}}